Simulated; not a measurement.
{"formula": "Mg8IrBi2", "space_group": "C2/m", "property": "electric field gradients and quadrupole couplings", "method": {"name": "r²SCAN", "program": "dft", "known_error": "These runs use's own PAW data, which differ from the ground state's."}, "notes": ["Spin–orbit coupling is left out, which can move the gradients at and beside Ir and Bi. In our tests it moved some heavy elements' by next to nothing, and Bi's in Bi₂Se₃ by over half."], "caution": "Some of these results are doubtful; see the notes after them.", "structure": {"cell": {"a": 16.645, "b": 4.703, "c": 6.994, "beta": 113.9}, "sites": [["Mg", "4i", 0.0822, 0, 0.4082], ["Mg", "4i", 0.1431, 0, 0.9272], ["Mg", "4i", 0.3326, 0, 0.7614], ["Mg", "4i", 0.4781, 0, 0.1792], ["Ir", "2a", 0, 0, 0], ["Bi", "4i", 0.3173, 0, 0.3163]], "relaxed_in": "r²SCAN", "starting_structure": "a calculated one from the Alexandria database"}, "values": {"sites": {"Mg1": {"Vzz_1e21_V_per_m2": -2.04, "asymmetry": 0.84, "isotope": "25Mg", "quadrupole_coupling_size_MHz": 9.82, "highest_NQR_line_MHz": 2.67}, "Mg2": {"Vzz_1e21_V_per_m2": -1.39, "asymmetry": 0.27, "isotope": "25Mg", "quadrupole_coupling_size_MHz": 6.67, "highest_NQR_line_MHz": 1.97}, "Mg3": {"Vzz_1e21_V_per_m2": 0.38, "asymmetry": 0.29, "isotope": "25Mg", "quadrupole_coupling_size_MHz": 1.81, "highest_NQR_line_MHz": 0.535}, "Mg4": {"Vzz_1e21_V_per_m2": -3.11, "asymmetry": 0.27, "isotope": "25Mg", "quadrupole_coupling_size_MHz": 15.0, "highest_NQR_line_MHz": 4.43}, "Ir": {"Vzz_1e21_V_per_m2": 7.23, "asymmetry": 0.45, "isotope": "191Ir", "quadrupole_coupling_size_MHz": 143, "highest_NQR_line_MHz": 73.7}, "Bi": {"Vzz_1e21_V_per_m2": -7.82, "asymmetry": 0.14, "Vzz_axis": "at 38° to its shortest bond (to Mg)", "isotope": "209Bi", "quadrupole_coupling_size_MHz": 79.8, "highest_NQR_line_MHz": 13.3}}}, "ground_state": {"method": "r²SCAN", "program": "dft", "energy_above_hull_meV_per_atom": 88, "magnetic_order": "none"}, "notes_on_the_results": {"notes": ["The gradients are for atoms at rest. Vzz is the tensor's principal value of largest size. A coupling is the size of eQVzz/h, for the isotope's tabulated quadrupole moment Q (Stone, IAEA, INDC(NDS)-0833, 2021, and for Bi arXiv:2503.19488). A site's number counts its element's sites in the structure's order.", "By Löwdin's projections in the DFT code, Bi's p orbital along the axis of Vzz holds 1.63 electrons, and the two across it 1.61 each on average. These counts move charge from anions to cations, so they compare only between sites with like neighbours, and to about 0.03 electron. In our tests an imbalance of under 0.2 electron followed the gradient poorly.", "The gradient at Ir is less sure than the known error says.", "At Mg1, Mg2, Mg3, Mg4 and Ir, a coarser mesh of k-points may change the gradient by up to a quarter, or by 0.04 × 10²¹ V/m² where it is small.", "Where the asymmetry is near 1, Vzz's sign and axis say little."]}, "run_times": {"this_property": ["r²SCAN single point with electric field gradients (11 atoms, 972 k-points): 2.3 min on 4 vCPUs (Intel Xeon).", "r²SCAN single point with electric field gradients on a coarser k-mesh as a check (11 atoms, 384 k-points): 25 s on 4 vCPUs (Intel Xeon).", "r²SCAN single point (11 atoms, 384 k-points): 12 s on 16 vCPUs (AMD EPYC).", "Together these used 14 vCPU-minutes."]}}